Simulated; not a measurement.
{"material": "amorphous SiO₂/largely crystalline HfO₂ with an oxide layer of 50% Be and 50% Ce", "family": "dipole layers between amorphous silica and largely crystalline hafnia", "design": {"dopant": "Be", "codopant": "Ce", "share": 50}, "added_cations_1e14_per_cm2": {"Be": 3.63, "Ce": 3.63}, "method": "Learned potentials made this structure. NEP89 quenched the two films, and PET-MAD relaxed them, and then, with every mass set to 25 u, melted the middle of the stack at 5000 K, held it at 3200 K for 4.5 ps, cooled it to 1400 K in 9 ps and then to 100 K, and relaxed it. r²SCAN at 500 eV (PAW, Γ point, dipole correction) then relaxed it for up to 12 steps, towards 0.12 eV/Å. Atoms tagged 0 stayed where the potentials put them, and those tagged 2 moved as one body. The undoped stacks' and crystalline oxides' values were calculated beforehand in the DFT code, with the same PAW files. A threshold shift is the vacuum step of a blank, which is the same stack with a layer of HfO₂, less this stack's.", "check_against_measurements": "This method missed its check: for six elements, differences between mean shifts were 0.32 V off, where 0.25 was allowed and predicting no change gives 0.44. That supports a large change's direction, and not its size. The other quantities are unchecked. No measured shift was compared for Be. No measured shift was compared for Ce.", "limits": "There is no silicon channel, gate metal or fixed charge, and the layer was put at the interface by hand. The potentials have no explicit long-range electrostatics. PET-MAD's energies favour large dipoles more than r²SCAN's do, so it probably exaggerates differences between layers. The slab's free faces can set its gap. The melt's height is fixed by an assumed volume for each oxide, which the added thickness mostly repeats.", "note": "This is one small glass. Its step scatters from glass to glass by 0.6 to 1.2 V, depending on the layer, so only the mean of many is a prediction. A state's shares are as the DFT code divides it among the atoms, and another division would give other shares.", "zero_of_the_shifts": "The blank only adds HfO₂ to HfO₂, which should shift nothing, yet its vacuum step lies 0.26 ± 0.05 V from that of the stack with no layer, for an unknown cause. So the zero of these shifts is unsure by about that much, and those from the blank were mostly more negative than the measured ones.", "threshold_shift_of_all_cells_V": {"mean": -0.338, "standard_error": 0.061, "cells": 125, "mean_from_the_stack_with_no_layer": -0.088}, "r2SCAN": {"vacuum_step_hafnia_less_silica_eV": -1.115, "slab_gap_eV": 1.597, "highest_filled_state_shares": {"O": 0.95, "Si": 0.0, "Hf": 0.04, "Be": 0.0, "Ce": 0.01}, "lowest_empty_state_shares": {"O": 0.03, "Si": 0.0, "Hf": 0.0, "Be": 0.0, "Ce": 0.97}, "threshold_shift_V": -0.254, "largest_force_left_eV_per_angstrom": 0.108, "dopants": {"Be": {"effective_coordination_number": 3.08, "oxygen_bond_angstrom": 1.569, "share_of_its_oxygens_on_Si": 0.33, "share_of_its_oxygens_on_Hf": 0.58}, "Ce": {"effective_coordination_number": 4.43, "oxygen_bond_angstrom": 2.196, "share_of_its_oxygens_on_Si": 0.19, "share_of_its_oxygens_on_Hf": 0.94}}, "Si_O_Si_bridges": 42, "oxygens_on_one_Si": 12, "O_O_bonds": 0}, "structure_from_the_learned_potentials": {"cell_angstrom": [10.5, 10.5, 29.0], "elements": "O O Si O O O O Si Si O O Si O O O Si O O Si Si Si O O Si O O O Si O O Si Si O O O O O Si Si O O O Si Si O O Si O O Si O O O O O O O O O Si O Si Si O O O O Si Si O O Si Hf O O O Hf Hf O O O Hf O Hf O Hf Hf O O Hf Hf O O O O Hf O O O O Hf Hf O Hf Hf O O O O O O O O O Hf Hf Hf Hf O O O O O Hf O O Hf O O O O Hf O O O Hf Hf O O O Hf O O O Be O Ce Be O Ce O Be O Ce O O Be Ce O O O O O O", "tags": "10001011101011000110110111110011001110110101000100010101111001010000100011221212111121222222212221121212211211221112122212211111111212221122122111111111111111111111", "positions_angstrom": [[3.363, 9.151, 13.388], [0.514, 7.755, 8.276], [7.578, 5.099, 6.315], [5.448, 2.96, 7.669], [0.867, 9.284, 12.912], [6.96, 9.418, 6.098], [7.217, 7.554, 12.139], [6.422, 3.481, 16.73], [3.328, 0.144, 9.84], [1.35, 4.02, 5.731], [10.067, 10.306, 15.082], [0.034, 3.964, 6.715], [2.425, 0.138, 11.216], [5.249, 10.322, 17.776], [3.249, 5.728, 5.961], [6.077, 6.374, 8.569], [7.47, 6.648, 5.741], [9.95, 5.918, 10.069], [2.352, 9.332, 12.215], [3.808, 7.034, 6.725], [5.092, 5.073, 10.989], [0.022, 1.246, 12.958], [5.039, 7.69, 5.896], [0.693, 2.338, 13.995], [0.401, 5.835, 14.805], [8.106, 9.427, 10.275], [4.951, 1.906, 12.166], [7.274, 6.051, 12.822], [6.71, 7.757, 8.002], [0.316, 5.029, 7.906], [7.888, 0.393, 9.551], [10.244, 10.243, 13.458], [4.504, 6.445, 8.099], [2.979, 3.756, 7.802], [1.351, 3.562, 13.238], [3.802, 3.521, 14.244], [7.028, 3.678, 18.245], [4.164, 3.02, 8.626], [10.025, 6.264, 11.649], [8.729, 9.746, 12.913], [4.05, 3.232, 5.478], [2.015, 6.055, 9.617], [5.555, 2.891, 6.063], [8.315, 8.647, 11.664], [9.461, 0.794, 8.909], [3.743, 1.508, 9.034], [9.966, 0.881, 7.379], [4.807, 10.266, 10.448], [0.534, 10.145, 7.067], [2.902, 4.169, 6.211], [2.411, 9.718, 8.806], [5.955, 6.167, 10.134], [6.595, 4.036, 5.551], [7.709, 3.169, 15.803], [0.008, 2.388, 7.103], [7.123, 1.266, 10.697], [8.854, 5.523, 12.53], [3.697, 5.678, 11.641], [2.484, 8.062, 11.185], [0.559, 6.25, 8.917], [9.084, 4.483, 6.149], [5.731, 0.687, 11.479], [1.488, 8.949, 7.721], [4.635, 3.881, 9.975], [8.576, 0.774, 6.569], [6.12, 1.372, 5.888], [6.996, 5.216, 7.85], [7.029, 0.372, 6.824], [2.378, 6.474, 11.131], [2.605, 8.134, 6.835], [6.599, 0.377, 8.448], [6.583, 7.89, 6.377], [8.81, 1.42, 15.954], [0.566, 9.769, 18.375], [6.577, 5.565, 23.514], [1.658, 0.317, 21.708], [5.476, 6.742, 15.856], [2.769, 9.064, 21.99], [8.067, 0.563, 17.723], [9.435, 3.815, 21.509], [5.811, 8.677, 19.545], [2.285, 5.021, 14.337], [9.893, 2.834, 14.852], [8.965, 3.876, 19.308], [4.135, 2.067, 23.478], [4.168, 7.351, 19.342], [0.183, 0.313, 23.095], [4.188, 0.317, 21.514], [9.384, 2.066, 23.469], [2.772, 2.066, 21.999], [8.019, 5.564, 21.986], [9.382, 5.569, 23.465], [6.579, 9.06, 23.514], [2.812, 2.092, 19.92], [1.326, 2.065, 23.522], [5.434, 0.311, 23.099], [4.186, 3.814, 21.515], [1.687, 1.532, 15.061], [9.24, 7.274, 18.153], [6.905, 3.812, 21.707], [7.343, 7.307, 19.017], [5.432, 7.312, 23.092], [9.706, 7.841, 11.636], [5.433, 3.813, 23.1], [8.021, 2.064, 21.992], [9.72, 4.316, 17.46], [0.227, 5.31, 19.65], [1.656, 3.815, 21.708], [5.674, 6.02, 19.347], [8.257, 9.242, 19.805], [9.433, 7.313, 21.503], [6.905, 0.313, 21.704], [2.996, 9.086, 19.797], [6.859, 7.293, 17.122], [1.282, 10.414, 16.498], [0.18, 3.814, 23.097], [6.725, 0.094, 19.199], [2.769, 5.566, 21.992], [1.325, 5.567, 23.516], [9.437, 0.318, 21.507], [1.606, 6.743, 17.792], [4.183, 7.312, 21.508], [6.578, 2.061, 23.518], [3.677, 0.502, 19.204], [2.845, 0.893, 17.327], [10.374, 1.346, 17.161], [9.794, 0.769, 19.072], [8.149, 1.899, 19.89], [3.097, 5.56, 19.853], [5.402, 1.572, 19.596], [6.297, 10.155, 12.576], [0.18, 7.314, 23.089], [5.046, 8.686, 15.248], [1.652, 7.315, 21.697], [4.136, 9.062, 23.464], [8.019, 9.063, 21.984], [5.459, 0.036, 15.798], [0.091, 2.56, 19.356], [6.903, 7.314, 21.697], [1.327, 9.061, 23.514], [3.405, 2.568, 16.027], [9.384, 9.065, 23.46], [4.134, 5.567, 23.47], [5.454, 2.188, 16.594], [2.6, 7.462, 16.817], [2.016, 4.122, 16.08], [9.252, 5.075, 15.556], [3.473, 8.367, 14.696], [6.158, 4.986, 12.24], [5.002, 3.88, 19.451], [7.316, 0.314, 14.99], [7.368, 10.309, 13.552], [4.264, 1.107, 14.685], [1.572, 4.337, 18.467], [1.103, 6.04, 12.116], [3.636, 3.575, 17.894], [4.348, 2.198, 13.516], [0.309, 7.562, 19.288], [3.473, 6.64, 14.788], [7.12, 6.178, 14.424], [2.317, 8.764, 15.961], [8.095, 5.586, 19.931], [5.578, 4.778, 16.328], [4.065, 7.217, 17.348]]}, "structure_after_r2SCAN": {"cell_angstrom": [10.5, 10.5, 29.0], "elements": "O O Si O O O O Si Si O O Si O O O Si O O Si Si Si O O Si O O O Si O O Si Si O O O O O Si Si O O O Si Si O O Si O O Si O O O O O O O O O Si O Si Si O O O O Si Si O O Si Hf O O O Hf Hf O O O Hf O Hf O Hf Hf O O Hf Hf O O O O Hf O O O O Hf Hf O Hf Hf O O O O O O O O O Hf Hf Hf Hf O O O O O Hf O O Hf O O O O Hf O O O Hf Hf O O O Hf O O O Be O Ce Be O Ce O Be O Ce O O Be Ce O O O O O O", "tags": "10001011101011000110110111110011001110110101000100010101111001010000100011221212111121222222212221121212211211221112122212211111111212221122122111111111111111111111", "positions_angstrom": [[3.442, 9.22, 13.34], [0.514, 7.755, 8.276], [7.578, 5.099, 6.315], [5.448, 2.96, 7.669], [0.926, 9.264, 12.873], [6.96, 9.418, 6.098], [7.261, 7.556, 12.1], [6.556, 3.57, 16.644], [3.347, 0.14, 9.825], [1.35, 4.02, 5.731], [10.173, 10.361, 15.016], [0.034, 3.964, 6.715], [2.444, 0.151, 11.193], [5.363, 10.443, 17.723], [3.249, 5.728, 5.961], [6.077, 6.374, 8.569], [7.47, 6.648, 5.741], [9.957, 5.912, 10.064], [2.411, 9.344, 12.182], [3.808, 7.034, 6.725], [5.117, 5.066, 10.987], [0.135, 1.257, 12.867], [5.039, 7.69, 5.896], [0.814, 2.37, 13.883], [0.515, 5.906, 14.676], [8.131, 9.416, 10.234], [4.992, 1.904, 12.099], [7.318, 6.067, 12.795], [6.71, 7.757, 8.002], [0.316, 5.029, 7.906], [7.902, 0.388, 9.534], [10.329, 10.267, 13.394], [4.504, 6.445, 8.099], [2.979, 3.756, 7.802], [1.468, 3.597, 13.13], [3.933, 3.586, 14.141], [7.176, 3.787, 18.15], [4.164, 3.02, 8.626], [10.064, 6.282, 11.634], [8.803, 9.776, 12.862], [4.05, 3.232, 5.478], [2.029, 6.068, 9.592], [5.555, 2.891, 6.063], [8.348, 8.665, 11.634], [9.461, 0.794, 8.909], [3.743, 1.508, 9.034], [9.966, 0.881, 7.379], [4.829, 10.248, 10.42], [0.534, 10.145, 7.067], [2.902, 4.169, 6.211], [2.411, 9.718, 8.806], [5.957, 6.172, 10.132], [6.595, 4.036, 5.551], [7.826, 3.243, 15.698], [0.008, 2.388, 7.103], [7.157, 1.264, 10.679], [8.904, 5.536, 12.53], [3.716, 5.67, 11.638], [2.566, 8.068, 11.163], [0.559, 6.25, 8.917], [9.084, 4.483, 6.149], [5.765, 0.669, 11.443], [1.488, 8.949, 7.721], [4.647, 3.885, 9.968], [8.576, 0.774, 6.569], [6.12, 1.372, 5.888], [6.996, 5.216, 7.85], [7.029, 0.372, 6.824], [2.417, 6.487, 11.095], [2.605, 8.134, 6.835], [6.599, 0.377, 8.448], [6.583, 7.89, 6.377], [8.921, 1.477, 15.86], [0.708, 9.876, 18.304], [6.743, 5.703, 23.41], [1.824, 0.455, 21.604], [5.568, 6.833, 15.797], [2.935, 9.202, 21.886], [8.176, 0.679, 17.627], [9.6, 3.953, 21.405], [5.972, 8.806, 19.468], [2.423, 5.074, 14.209], [10.011, 2.876, 14.738], [9.107, 4.004, 19.207], [4.3, 2.205, 23.374], [4.332, 7.497, 19.259], [0.348, 0.451, 22.991], [4.354, 0.455, 21.41], [9.549, 2.204, 23.365], [2.938, 2.204, 21.895], [8.185, 5.702, 21.882], [9.548, 5.707, 23.361], [6.744, 9.198, 23.41], [2.962, 2.244, 19.809], [1.492, 2.203, 23.418], [5.599, 0.449, 22.995], [4.351, 3.952, 21.411], [1.811, 1.589, 14.954], [9.352, 7.427, 18.045], [7.07, 3.95, 21.603], [7.487, 7.438, 18.932], [5.598, 7.449, 22.988], [9.739, 7.855, 11.604], [5.598, 3.95, 22.996], [8.186, 2.201, 21.888], [9.832, 4.429, 17.342], [0.34, 5.41, 19.542], [1.821, 3.952, 21.605], [5.818, 6.135, 19.276], [8.422, 9.395, 19.701], [9.598, 7.451, 21.399], [7.071, 0.451, 21.601], [3.14, 9.211, 19.694], [6.928, 7.429, 17.06], [1.409, 10.502, 16.418], [0.346, 3.952, 22.994], [6.863, 0.241, 19.126], [2.935, 5.704, 21.888], [1.49, 5.705, 23.412], [9.602, 0.456, 21.403], [1.672, 6.8, 17.658], [4.349, 7.45, 21.404], [6.743, 2.199, 23.414], [3.814, 0.638, 19.112], [2.961, 1.006, 17.236], [10.495, 1.435, 17.056], [9.929, 0.882, 18.973], [8.293, 2.019, 19.783], [3.224, 5.706, 19.74], [5.542, 1.73, 19.504], [6.367, 10.143, 12.527], [0.346, 7.452, 22.986], [5.14, 8.777, 15.187], [1.817, 7.453, 21.594], [4.301, 9.2, 23.36], [8.185, 9.201, 21.88], [5.58, 0.115, 15.744], [0.228, 2.68, 19.231], [7.069, 7.452, 21.593], [1.492, 9.199, 23.41], [3.526, 2.656, 15.942], [9.55, 9.203, 23.356], [4.299, 5.705, 23.366], [5.575, 2.288, 16.529], [2.69, 7.526, 16.727], [2.126, 4.193, 15.948], [9.396, 5.086, 15.41], [3.579, 8.439, 14.639], [6.205, 4.991, 12.226], [5.142, 4.013, 19.333], [7.42, 0.39, 14.905], [7.442, 10.33, 13.494], [4.389, 1.173, 14.632], [1.715, 4.439, 18.371], [1.143, 6.071, 12.078], [3.736, 3.69, 17.783], [4.443, 2.236, 13.455], [0.434, 7.673, 19.178], [3.579, 6.709, 14.718], [7.186, 6.221, 14.391], [2.422, 8.84, 15.896], [8.245, 5.717, 19.824], [5.7, 4.868, 16.281], [4.144, 7.283, 17.281]]}, "run_times": ["melt and quench of 2 cells with the learned potential PET-MAD, 64 runs (164 atoms): 2,115 to 5,025 s each on 4 vCPUs (AMD EPYC, Intel Xeon).", "r²SCAN relaxation, 128 runs (164 atoms): 393 to 2,494 s each on 16 vCPUs (AMD EPYC, Intel Xeon).", "HSE06 single point, 4 runs (164 atoms): 397 to 763 s each on 16 vCPUs (AMD EPYC)."]}